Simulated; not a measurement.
{"formula": "Ni9Ge4B2", "space_group": "I-42m", "property": "electric field gradients and quadrupole couplings", "method": {"name": "r²SCAN", "program": "our DFT code", "known_error": "In our tests on 74 crystals, 83 quadrupole couplings of various elements lay typically 10% from the measured ones, and within 25% four times in five, though small ones can be far off."}, "notes": ["The gradients are for atoms at rest. Vzz is the tensor's principal value of largest size. A coupling is the size of eQVzz/h, for the isotope's tabulated quadrupole moment Q (Stone, IAEA, INDC(NDS)-0833, 2021). A site's number counts its element's sites in the structure's order."], "caution": "Some of these results are doubtful; see the notes after them.", "values": {"sites": {"Ni1": {"Vzz_1e21_V_per_m2": -0.8, "asymmetry": 0.0, "isotope": "61Ni", "quadrupole_coupling_size_MHz": 3.12, "highest_NQR_line_MHz": 1.56}, "Ni2": {"Vzz_1e21_V_per_m2": -2.16, "asymmetry": 0.62, "isotope": "61Ni", "quadrupole_coupling_size_MHz": 8.46, "highest_NQR_line_MHz": 4.49}, "Ge": {"Vzz_1e21_V_per_m2": 11.7, "asymmetry": 0.01, "isotope": "73Ge", "quadrupole_coupling_size_MHz": 55.5, "highest_NQR_line_MHz": 9.25}, "B": {"Vzz_1e21_V_per_m2": 0.76, "asymmetry": 0.15, "Vzz_axis": "along c (towards a neighbouring B)", "isotope": "11B", "quadrupole_coupling_size_MHz": 0.75, "highest_NQR_line_MHz": 0.376}}}, "structure": {"cell": {"a": 8.724, "c": 4.285}, "sites": [["Ni", "2a", 0, 0, 0], ["Ni", "16j", 0.0773, 0.3024, 0.2485], ["Ge", "8i", 0.1544, 0.1544, 0.7081], ["B", "4c", 0, 0.5, 0]], "relaxed_in": "r²SCAN", "starting_structure": "a calculated one, made by putting other elements into a structure from the Materials Project or the Crystallography Open Database and relaxing it with the learned potential PET-OMat"}, "ground_state": {"method": "r²SCAN", "program": "our DFT code", "energy_above_hull_meV_per_atom": 11, "magnetic_order": "none"}, "notes_on_the_results": {"notes": ["By Löwdin's projections, B's p orbital along the axis of Vzz holds 0.80 electrons, and the two across it 1.00 each on average. These counts move charge from anions to cations, so they compare only between sites with like neighbours, and to about 0.03 electron. In our tests an imbalance of under 0.2 electron followed the gradient poorly.", "The gradient at Ni1 and Ni2 is less sure than the known error says. In our repeats of gradients over 0.3 × 10²¹ V/m² that passed our other checks, our DFT code's and VASP's sizes differed by over a quarter at 17 of 48 sites of Ni and 12 of 44 of Ir, against 4% of all others.", "At Ni1, Ni2 and Ge, a coarser mesh of k-points may change the gradient by up to a quarter, or by 0.04 × 10²¹ V/m² where it is small."]}, "run_times": {"this_property": ["Our DFT code, r²SCAN single point with electric field gradients (15 atoms, 1,215 k-points): 43 s on 16 vCPUs (Intel Xeon).", "Our DFT code, r²SCAN single point with electric field gradients (15 atoms, 648 k-points): 89 s on 4 vCPUs (Intel Xeon).", "Our DFT code, r²SCAN single point (15 atoms, 648 k-points): 1.8 min on 4 vCPUs (Intel Xeon).", "Together these used 24 vCPU-minutes."]}}